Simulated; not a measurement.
{"formula": "ZnO", "space_group": "P6_3mc", "property": "point defect", "of": {"defect": "interstitial Li"}, "method": {"name": "HSE06 supercell at one k-point, with the atoms relaxed from where r²SCAN left them after a search in PBEsol, and corrected for its size, with r²SCAN's changes of energy in a larger supercell of 140 atoms", "program": "VASP 6.6.1, with our DFT code for the band gap and the permittivities, and pydefect 0.10.1 for the correction", "known_error": "This sort of defect wasn't checked systematically, but donors' levels deeper than 0.1 eV were 0.3 eV from measured ones on average, and anion vacancies' 0.5 eV; those tests had no larger supercell and no relaxation in the hybrid."}, "notes": ["Charges from +1 to −1 were calculated, in a supercell of 72 atoms whose images lie 9.7 Å apart. There, at one mean-value k-point, away from Γ, VASP relaxed five defect structures with PBEsol, and then, with r²SCAN, the best at each charge that the defect held. A relaxation stops, often at its first step in the second functional, once it is predicted to gain under 4 meV more in the first or 8 meV in the second, and that gain is counted. One that runs out of steps may have up to 50 meV left. The size correction (after Kumagai and Oba) uses a static permittivity of 8.8 to 9.7 by axis.", "Only the nearest neighbours are listed, so longer bonds may be left out.", "The remaining notes are on the crystal's structure and ground state.", "The gap of an oxide of Zn, Cd, In or tetravalent Sn in r²SCAN is often half the real one."], "caution": "Some of these results are doubtful; see the notes after them.", "structure": {"cell": {"a": 3.235, "c": 5.212}, "sites": [["Zn", "2b", "1/3", "2/3", 0], ["O", "2b", "1/3", "2/3", 0.3795]], "relaxed_in": "r²SCAN", "starting_structure": "a measured one from the Crystallography Open Database"}, "values": {"host_band_gap_eV": 2.53, "stable_charges": [1, 0], "transition_levels": [{"charges": "+1/0", "above_valence_band_eV": 2.49, "below_conduction_band_eV": 0.03, "kind": "shallow donor"}]}, "measured": ["Measured on ZnO (P63mc): defect level below the conduction band 0.05 eV (for Li, donor, interstitial)."], "ground_state": {"method": "r²SCAN", "program": "our DFT code", "energy_above_hull_meV_per_atom": 0, "magnetic_order": "none"}, "notes_on_the_results": {"notes": ["VASP then relaxed the perfect cell and two of the defect's structures in HSE06, on the same lattice. The perfect cell's atoms hardly moved. The valence-band top is the perfect cell's highest level, moved by r²SCAN's step from its k-point to the true top, and the gap of 2.5 eV is HSE06's by our DFT code.", "With r²SCAN, VASP also relaxed the states that are stable or nearly so in a larger supercell, of 140 atoms whose images lie 12.4 Å apart, and corrected them likewise. That changed their energies by −0.05 eV at +1. HSE06 wasn't run in that cell, and its energies at those charges are given the same changes.", "As the Fermi level rises through the gap, the defect's charge goes from +1 to 0. (+1/0) is shallow: no deeper state of its electron was found, and a hydrogen-like model with a calculated band mass of 0.2 free-electron masses binds it by roughly 0.034 eV. No negative state was found to be stable in the gap.", "Counting from the valence-band top, the study from r²SCAN's energies, in the same gap, has (+1/0) shallow, about 0.034 eV from the conduction-band bottom by a hydrogen-like model.", "At a charge of +1, it has 3 O at 1.92 Å.", "In HSE06 some of the charge is in a band at a charge of 0, so that state is left out.", "The defect's own relaxation in HSE06 gained 0.01 eV at +1.", "These further numbers aren't settled. A state at a charge of 0 isn't counted, since some of the charge is in a band. If it is counted, then by HSE06's own states, at +1 and 0, (+1/0) lies 0.52 eV inside the conduction band. The energy of so spread an electron depends on the cell. At its one k-point, the perfect crystal's lowest empty level lies 0.88 eV above the conduction-band bottom, and the electron gains up to 0.15 eV by exchange with itself.", "A shallow level's depth isn't the hybrid's own, since the model takes its mass and permittivity from the study in r²SCAN. HSE06 often makes so wide a gap too narrow, by a few tenths of an eV or, in the widest, by over 2 eV, so levels may lie further from one edge or both than is given, and one just inside the true gap may be missed."]}, "run_times": {"this_property": ["Our DFT code, r²SCAN single point (4 atoms, 245 k-points): 4 s on 4 vCPUs (Intel Xeon Platinum 8488C).", "Our DFT code, HSE06 single point with band energies (4 atoms, 405 k-points, bands at 1 k-point): 16 s on 16 vCPUs (AMD EPYC).", "Our DFT code, r²SCAN single point with band energies (4 atoms, 486 k-points, bands at 4 k-points): 6 s on 4 vCPUs (Intel Xeon Platinum 8488C).", "Our DFT code, r²SCAN DFPT Γ-point phonons, permittivity and Born charges with their ground state (4 atoms, 600 k-points, 600-point k-mesh for the density and further k-points of its own for the field's response): 44 s on 4 vCPUs (Intel Xeon).", "pydefect, finite-size charge corrections, 7 runs: 2 to 3 s each on 4 vCPUs, summing to 16 s.", "Its runs, timed or not, include those on the perfect crystal, and the semilocal search for the defect's structures."]}}